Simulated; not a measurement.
{"material": "amorphous Sn₃₁Zn₃₀In₂₆Ga₁₃ oxide", "family": "amorphous oxide semiconductors", "design": {"base": "Zn", "second": "Ga", "second_percent": 13, "third": "Sn", "third_percent": 31, "fourth": "In", "fourth_percent": 26}, "nominal_atomic_percent": {"Ga": 5.19, "In": 10.38, "O": 60.08, "Sn": 12.38, "Zn": 11.98}, "method": "One cell of this glass, which learned potentials quenched from the melt and DFT then relaxed. One cell's values scatter about the glass's. Springs kept the hot anions from pairing. So fast a quench leaves more disorder than a real glass has, and the composition may really crystallise or unmix. VASP then calculated the cells in r²SCAN+rVV10 at one k-point, without spin. A cell counts as relaxed if no force is over 0.15 eV/Å. A learned potential proposes how the ions follow a strain or a field, and directions in which it slides are pinned. That can leave one cell's modulus a fifth too high. The moduli are Voigt's averages, an upper bound. Neighbours are counted within 1.32 times the cation's usual distance to its three nearest anions, and their means are over the cations. The mean bond length averages each kind of bond's median. The formation energy is from the elements' crystals and molecules, whose runs had their own cutoff and k-meshes, with no correction. The electrons' responses are plain r²SCAN's. ε∞ is from our DFT code, by perturbation theory on a 3×3×3 mesh, with the cells as VASP had relaxed them. The ions' part of κ is VASP's, with Born charges from a finite field at one k-point. The spectrum is VASP's, of independent electrons on a 3×3×3 mesh, with the empty bands raised by HSE06's shift. Tauc's line is fitted where α is 30,000 to 200,000 per cm, and no gap is given where it ends well below the cells' lowest transitions. The index is at 633 nm, from our DFT code's ε∞, with that spectrum's dispersion.", "check_against_measurements": {"summary": "Against measurements on dense films and bulk glasses of oxides and oxynitrides, this method's mean error, and its root-mean-square error in a change, were: density 1% low and 5% (45 cases); Young's modulus 18% low and 21% (29 cases); index 1% high and 3% (34 cases); dielectric constant κ 3% low and 37% (76 cases); Tauc gap 13% low and 23% (31 cases, and 1 with no value). Over amorphous materials of all sorts, they were 1% high and 2% for 50 bond lengths, and 1% high and 13% for 53 coordination numbers. No formation energy or thermal conductivity was compared. Those cases had ε∞ from VASP's finite field at one k-point, so the index and κ with our DFT code's ε∞ haven't been compared with measurements.", "properties": {"density": {"bar": "met", "least_change_taken_as_resolved": "12%"}, "Young's modulus": {"bar": "missed, with an error in a change of 21% (23% among films), against a bar of 11% and 64% for predicting no change", "least_change_taken_as_resolved": "26%"}, "refractive index": {"bar": "missed, with an error in a change of 4.1% among films, against a bar of 3.5% and 19% for predicting no change", "least_change_taken_as_resolved": "7%"}, "dielectric constant κ": {"bar": "missed, with an error in a change of 37% (45% among films), against a bar of 15% and 90% for predicting no change", "least_change_taken_as_resolved": "57%"}, "mean bond length": {"bar": "missed, with an error in a change of 2.7% among films, against a bar of 2% and 22% for predicting no change", "least_change_taken_as_resolved": "4%"}, "mean coordination number": {"bar": "missed, with an error in a change of 13% (15% among films), against a bar of 10% and 69% for predicting no change", "least_change_taken_as_resolved": "17%"}}}, "atoms_in_the_cell": {"Ga": 5, "In": 11, "O": 60, "Sn": 12, "Zn": 12}, "density_g_per_cm3": 6.37, "youngs_modulus_gpa": 110.072, "mean_coordination": 5.25, "mean_bond_length_angstrom": 2.076, "formation_energy_ev_per_atom": -1.75, "static_dielectric_constant": 15.959, "refractive_index": 2.139, "bulk_modulus_gpa": 106.158, "shear_modulus_gpa": 41.468, "electronic_dielectric_constant": 4.312, "hse06_gap_between_levels_at_gamma_ev": 2.189, "failures": [], "structure_from_the_learned_potential": {"cubic_cell_side_angstrom": 10.771, "positions_angstrom": {"Ga": [[0.701, 8.339, 6.78], [10.672, 0.853, 2.425], [8.267, 9.829, 0.251], [4.1, 2.092, 2.571], [6.896, 6.508, 4.512]], "In": [[6.084, 7.278, 0.233], [3.68, 7.669, 5.326], [7.035, 9.644, 5.671], [6.263, 4.656, 2.005], [3.214, 7.234, 1.877], [0.175, 3.289, 7.401], [5.936, 6.435, 7.761], [10.576, 0.963, 10.115], [2.742, 1.553, 10.598], [9.429, 6.089, 6.177], [8.407, 8.244, 8.767]], "O": [[2.638, 1.464, 3.785], [10.36, 4.322, 5.545], [3.326, 9.115, 3.95], [7.388, 6.556, 1.687], [4.225, 9.827, 9.571], [6.117, 10.722, 4.175], [2.842, 6.431, 3.728], [4.859, 3.107, 6.817], [1.498, 10.311, 9.306], [1.082, 2.082, 9.008], [0.97, 1.867, 1.095], [6.708, 0.324, 7.237], [9.775, 5.254, 0.188], [7.119, 0.061, 1.215], [6.389, 1.427, 9.753], [4.992, 4.824, 8.779], [9.004, 9.676, 5.099], [7.279, 3.351, 8.104], [6.779, 9.013, 10.074], [9.815, 7.778, 7.383], [4.736, 5.811, 1.033], [4.384, 6.234, 6.481], [4.118, 7.1, 9.628], [1.968, 5.603, 0.647], [4.877, 2.649, 4.239], [5.87, 8.039, 4.72], [0.089, 4.621, 2.943], [8.955, 2.366, 10.0], [0.845, 7.64, 9.618], [9.14, 8.194, 0.003], [2.24, 8.725, 0.776], [7.88, 2.64, 5.036], [9.893, 4.901, 8.251], [0.509, 7.208, 5.292], [0.563, 10.025, 3.286], [2.463, 8.279, 7.324], [4.023, 3.226, 10.515], [1.635, 2.152, 6.479], [9.64, 1.599, 7.222], [7.3, 5.662, 6.232], [7.062, 3.926, 0.164], [0.837, 10.193, 6.258], [6.701, 8.406, 7.439], [10.618, 1.638, 4.188], [3.659, 1.429, 8.672], [9.064, 1.915, 2.163], [3.367, 0.285, 6.116], [3.257, 3.707, 2.338], [5.735, 5.267, 3.903], [8.716, 6.788, 4.18], [7.415, 6.329, 9.291], [4.955, 8.534, 1.585], [3.934, 0.747, 1.322], [8.889, 10.524, 9.298], [2.089, 4.896, 8.703], [6.078, 2.502, 2.126], [10.57, 7.472, 2.284], [2.661, 4.291, 5.376], [10.167, 10.373, 0.932], [8.245, 4.406, 2.862]], "Sn": [[9.468, 3.245, 3.913], [2.076, 0.619, 7.698], [3.427, 2.342, 5.531], [7.989, 1.39, 8.325], [7.504, 2.012, 0.802], [3.543, 5.166, 10.204], [2.707, 8.543, 9.409], [5.177, 2.802, 8.825], [2.055, 10.514, 4.523], [8.404, 4.529, 9.594], [9.278, 5.931, 2.09], [0.26, 8.488, 0.63]], "Zn": [[1.181, 5.427, 4.467], [5.741, 9.931, 8.475], [3.188, 4.935, 7.158], [3.898, 4.739, 3.879], [0.575, 5.687, 9.763], [6.622, 1.728, 3.934], [1.457, 3.905, 1.732], [6.673, 3.713, 6.112], [9.888, 0.501, 5.636], [5.171, 10.261, 0.519], [5.273, 9.376, 3.239], [10.089, 8.439, 4.035]]}}, "structure_relaxed_by_dft": {"cubic_cell_side_angstrom": 10.761, "positions_angstrom": {"Ga": [[0.694, 8.335, 6.776], [10.666, 0.854, 2.418], [8.27, 9.816, 0.264], [4.101, 2.092, 2.56], [6.881, 6.512, 4.518]], "In": [[6.074, 7.275, 0.236], [3.652, 7.671, 5.344], [7.02, 9.634, 5.667], [6.249, 4.648, 2.005], [3.202, 7.229, 1.887], [0.213, 3.304, 7.405], [5.92, 6.437, 7.761], [10.57, 0.969, 10.1], [2.748, 1.54, 10.579], [9.422, 6.081, 6.174], [8.393, 8.245, 8.758]], "O": [[2.637, 1.464, 3.772], [10.348, 4.312, 5.548], [3.315, 9.104, 3.939], [7.374, 6.555, 1.69], [4.213, 9.826, 9.565], [6.109, 10.711, 4.171], [2.833, 6.434, 3.738], [4.844, 3.118, 6.814], [1.492, 10.298, 9.291], [1.105, 2.093, 9.012], [0.978, 1.864, 1.095], [6.711, 0.331, 7.224], [9.756, 5.243, 0.194], [7.116, 0.062, 1.229], [6.386, 1.417, 9.745], [4.99, 4.822, 8.782], [8.99, 9.672, 5.092], [7.269, 3.353, 8.094], [6.765, 9.016, 10.071], [9.798, 7.772, 7.38], [4.724, 5.805, 1.036], [4.382, 6.222, 6.469], [4.115, 7.091, 9.614], [1.951, 5.599, 0.641], [4.881, 2.653, 4.241], [5.841, 8.038, 4.725], [0.085, 4.616, 2.939], [8.951, 2.368, 9.995], [0.846, 7.633, 9.589], [9.129, 8.166, 0.004], [2.236, 8.712, 0.77], [7.882, 2.636, 5.036], [9.888, 4.903, 8.249], [0.512, 7.189, 5.296], [0.563, 10.009, 3.275], [2.476, 8.288, 7.308], [4.021, 3.215, 10.506], [1.634, 2.134, 6.467], [9.656, 1.608, 7.233], [7.296, 5.665, 6.238], [7.039, 3.921, 0.158], [0.836, 10.187, 6.252], [6.686, 8.405, 7.434], [10.615, 1.637, 4.184], [3.671, 1.427, 8.648], [9.055, 1.916, 2.158], [3.378, 0.276, 6.1], [3.257, 3.714, 2.33], [5.739, 5.244, 3.913], [8.711, 6.785, 4.176], [7.403, 6.331, 9.29], [4.939, 8.521, 1.582], [3.929, 0.734, 1.317], [8.884, 10.515, 9.286], [2.085, 4.874, 8.685], [6.064, 2.492, 2.12], [10.564, 7.465, 2.28], [2.645, 4.273, 5.367], [10.16, 10.359, 0.928], [8.229, 4.396, 2.859]], "Sn": [[9.466, 3.246, 3.91], [2.089, 0.606, 7.685], [3.424, 2.335, 5.522], [7.993, 1.397, 8.311], [7.498, 2.012, 0.8], [3.534, 5.154, 10.203], [2.709, 8.533, 9.398], [5.184, 2.803, 8.819], [2.051, 10.504, 4.512], [8.391, 4.532, 9.584], [9.265, 5.929, 2.092], [0.259, 8.474, 0.62]], "Zn": [[1.18, 5.409, 4.469], [5.736, 9.941, 8.475], [3.22, 4.893, 7.152], [3.895, 4.745, 3.884], [0.565, 5.678, 9.742], [6.627, 1.719, 3.925], [1.45, 3.896, 1.72], [6.655, 3.725, 6.08], [9.869, 0.51, 5.637], [5.182, 10.249, 0.52], [5.253, 9.37, 3.233], [10.075, 8.437, 4.021]]}}, "run_times": ["r²SCAN response to a field in our DFT code, 4 runs (98 to 103 atoms): 27 to 31 s each on one H100."]}